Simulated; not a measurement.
{"formula": "Al2Np2O5", "space_group": "P4/mmm", "property": "Mössbauer parameters", "of": {"nucleus": "237Np"}, "method": {"name": "r²SCAN", "program": "dft", "known_error": "In our tests its isomer shifts missed 6 measured ones by 6 mm/s on average, of a range of 92."}, "notes": ["The parameters are for atoms at rest. They are calculated with harder PAW data than usual. Velocities are for the γ ray of 59.54 keV. They are calculated without the U, on the structure and in the magnetic order that r²SCAN+U gave. The coupling is eQVzz, for the ground level's tabulated quadrupole moment Q of +3886 mb (Stone, IAEA, INDC(NDS)-0833, 2021). A site's number counts its element's sites in the structure's order.", "The isomer shift is against NpAl₂, from the density at the nucleus by a straight line that is fitted to the measured shifts of 6 sites. So few sites, of which only one is in a metal, make the known error itself unsure. The one of Np(VI) was missed by 16 mm/s when it was left out of the fit. We haven't compared this nucleus's calculated couplings with measured ones.", "Spin–orbit coupling is left out, which can move the gradients at and beside Np. In our tests it moved some heavy elements' by next to nothing, and Bi's in Bi₂Se₃ by over half.", "The gradients are those of the magnetic state, whose order, uneven filling of the orbitals or slight distortion can give a site a gradient or an asymmetry that the structure's symmetry forbids.", "The remaining notes are on the crystal's structure and ground state.", "The ground state's moments on neptunium are the spins alone, without the orbital moments that spin–orbit coupling brings. The real moments on neptunium, and their order, may be quite different, or they may vanish.", "r²SCAN+U can choose the wrong magnetic order, or give one to a crystal that really has none."], "caution": "The crystal's structure or ground state is in some doubt; see the notes after the results.", "structure": {"cell": {"a": 3.751, "c": 7.38}, "sites": [["Al", "2g", 0, 0, 0.2562], ["Np", "1c", 0.5, 0.5, 0], ["Np", "1d", 0.5, 0.5, 0.5], ["O", "1a", 0, 0, 0], ["O", "4i", 0, 0.5, 0.2526]], "relaxed_in": "r²SCAN+U (U = 1 eV on Np)", "starting_structure": "a calculated one from the Open Quantum Materials Database"}, "values": {"sites": {"Np1": {"isomer_shift_mm_per_s": 35, "quadrupole_coupling_mm_per_s": null}, "Np2": {"isomer_shift_mm_per_s": 34, "quadrupole_coupling_mm_per_s": null}}, "mean_isomer_shift_mm_per_s": 35}, "ground_state": {"method": "r²SCAN+U", "program": "dft", "energy_above_hull_meV_per_atom": 98, "magnetic_order": "antiferromagnetic"}, "notes_on_the_results": {"notes": ["At Np1 the calculation gives a quadrupole coupling eQVzz of −10.78 mm/s, from Vzz = −5.51 at right angles to c and η = 0.50, with Vzz in 10²¹ V/m².", "At Np2 the calculation gives a quadrupole coupling eQVzz of −39.35 mm/s, from Vzz = −20.1 along c and η = 0.21, with Vzz in 10²¹ V/m².", "No quadrupole coupling is given as a value, since the f shell may be partly filled, and this calculation can't be relied on for which of its orbitals are filled.", "No hyperfine field is given, since at Np it usually comes mostly from the 5f electrons' orbital moment, which needs spin–orbit coupling.", "The remaining notes are on the crystal's structure and ground state.", "The lowest calculated mixture of competing phases rests on the fitted energy of Np, with which that metal's compounds can be off by 1 eV for each of its atoms. Alloys and other metal-rich compounds of Np are left out in r²SCAN+U, and one of them might lower the mixture.", "An order of the f orbitals strains the crystal by up to 0.3% and shifts atoms by up to 0.02 Å, which is averaged out in the structure that is given.", "The electrons with a U may settle in several states, and this is the lowest that a search found in this cell."]}, "run_times": {"this_property": ["r²SCAN single point (18 atoms, 54 k-points, spin-polarised): 49 s on 4 vCPUs (Intel Xeon).", "r²SCAN single point (18 atoms, 192 k-points, spin-polarised): 51 s on 16 vCPUs (Intel Xeon).", "r²SCAN single point with electric field gradients (18 atoms, 192 k-points, spin-polarised, 800 eV cutoff): 90 s on 16 vCPUs (Intel Xeon).", "Together these used 41 vCPU-minutes."]}}